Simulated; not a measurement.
{"formula": "ScPSe2S2", "space_group": "P-1", "property": "orbital make-up of the electronic states", "method": {"name": "r²SCAN+rVV10, with Löwdin's projections of the states", "program": "our DFT code", "known_error": "In our tests on 61 crystals, our DFT code and VASP agreed within 0.05 eV on a centre and 1 point on a share nine times in ten, but another choice of orbitals often changes a share by 10 to 60% of itself, and typically moves a centre by 0.1 eV, or by 0.3 for an early metal's d and 0.7 for a metal's p."}, "notes": ["Our DFT code projects the states on free atoms' orbitals, made orthogonal by Löwdin's method, and our own script averages over energy, so counts and shares are approximate.", "A shell's centre is the mean energy of the middle 80% of its filled states, over all its element's atoms, and its marks are the means around their 10% and 90% points. Its count includes its share of the bonds, so a formally empty shell has one too.", "Energies are from the valence-band top, and states are counted down to −17 eV. A shell may have gaps between its marks, so its centre is a mean and needn't be a level. Weight in a distant band can pull a mark far out, and the centre too.", "The shares of the highest filled and the lowest empty state are means over any states that are degenerate with them. Those within 0.3 eV can differ, since a flatter band nearby can outweigh that state.", "The rest of the states lies in shells that aren't named, such as most elements' outer s, or in no orbital, as between the atoms. Most metals' empty p shells aren't projected on, so their neighbours' counts and shares take in part of that weight.", "The d shell of Sc is wide enough to take in part of the neighbours' states, so its weight in the filled states can be too high.", "These states are calculated without spin–orbit coupling, which would split Se 4p.", "The remaining notes are on the crystal's structure and ground state.", "The gap in r²SCAN+rVV10 is typically 20 to 30% too narrow, by our tests."], "structure": {"cell": {"a": 6.437, "b": 6.606, "c": 6.938, "alpha": 84.02, "beta": 88.75, "gamma": 78.58}, "sites": [["Sc", "2i", 0.2077, 0.1918, 0.0655], ["P", "2i", 0.3136, 0.7714, 0.8152], ["Se", "2i", 0.0689, 0.0559, 0.7385], ["Se", "2i", 0.4102, 0.2715, 0.3719], ["S", "2i", 0.1261, 0.5531, 0.8098], ["S", "2i", 0.4148, 0.7874, 0.0916]], "relaxed_in": "r²SCAN+rVV10", "starting_structure": "a calculated one from the Open Quantum Materials Database"}, "values": {"filled_shells": {"Sc 3d": {"electrons_per_atom": 1.6, "centre_eV": -2.29, "lower_mark_eV": null, "upper_mark_eV": -0.6}, "P 3p": {"electrons_per_atom": 2.9, "centre_eV": null, "lower_mark_eV": null, "upper_mark_eV": -3.8}, "Se 4p": {"electrons_per_atom": 4.4, "centre_eV": -2.01, "lower_mark_eV": -5.4, "upper_mark_eV": -0.4}, "S 3p": {"electrons_per_atom": 4.6, "centre_eV": -2.76, "lower_mark_eV": -6.0, "upper_mark_eV": -0.8}}, "shares_within_0.3_eV_of_the_valence_band_top_percent": {"Se 4p": 68, "S 3p": 22, "Sc 3d": 6, "P 3p": 1, "the rest": 3}, "shares_within_0.3_eV_of_the_conduction_band_bottom_percent": {"Sc 3d": 49, "Se 4p": 15, "S 3p": 12, "P 3p": 1, "the rest": 23}, "shares_of_the_highest_filled_state_percent": {"Se 4p": 59, "S 3p": 29, "Sc 3d": 9, "the rest": 3}, "shares_of_the_lowest_empty_state_percent": {"Sc 3d": 42, "Se 4p": 19, "S 3p": 12, "the rest": 26}}, "ground_state": {"method": "r²SCAN+rVV10", "program": "our DFT code", "energy_above_hull_meV_per_atom": 5, "magnetic_order": "none"}, "notes_on_the_results": {"notes": ["Part of P 3p lies far down, among the s bands, which pull its lower mark down to −13.0 eV, and can pull its centre too, which comes out at −7.21 eV, so neither is given as a value.", "Part of Sc 3d lies far down, among the s bands, which pull its lower mark down to −8.9 eV, so that isn't given as a value."]}, "run_times": {"this_property": ["Our DFT code, r²SCAN+rVV10 single point with density of states (12 atoms, 4×4×4 k-mesh, 648-point k-mesh for the density of states): 44 s on 16 vCPUs (AMD EPYC)."]}}